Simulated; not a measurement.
{"defect": "interstitial O", "stack": "amorphous HfO₂ between TiN(111) electrodes with 5.2 more O per nm²", "series": ["Interstitial O, in a stack of amorphous HfO₂ between TiN(111) electrodes with 5.2 more O per nm², by its depth", "Interstitial O at the interface, for amorphous HfO₂ between electrodes, by the electrode", "Interstitials at interface 1, in a stack of amorphous HfO₂ between TiN(111) electrodes with 5.2 more O per nm², by the element"], "model": "The clean cell has 276 atoms and an area of 116 Å², with sides of 10.8 and 10.8 Å. It repeats the electrode and the oxide with no vacuum, so it's a shorted capacitor with two interfaces, whose outer planes of metal are 18.9 Å apart. The electrode is 7 atomic planes of rock-salt TiN(111), ending in Ti. It has r²SCAN's lattice. The oxide has 6 O atoms beyond its formula for each interface. So thin a glass lies partly in layers along the electrodes. The Ti-ended electrode has taken more than the further oxygen, and has left three or four neutral O vacancies through the film, so this oxide is reduced, and most of its inner sites lie near one. The learned potential PET-MAD melted the oxide and cooled it over 19 ps to its bulk's density, with springs that kept the electrode whole and the layers from mixing. r²SCAN took one such stack, tried 56 local disturbances on it (none of the last round lowered it by over 0.06 eV), and relaxed its atoms and period. It is one model, and a real interface has many structures. A barrier comes from a straight line through the oxide's inner potentials, extended towards the metal, though in a glass they can bend. ", "method": "Plane-wave PAW DFT, with waves that fade out about a cutoff of 510 eV and end at 561, a shifted 2×2×1 k-mesh and 0.2 eV of Gaussian smearing, extrapolated to none. The meta-GGA r²SCAN relaxed all the atoms. The screened hybrid HSE06, the meta-GGA LAK and the GGA PBEsol are single points on its structures. Each functional's last run had a search for lower electronic states, and a free spin unless a note says otherwise. A hybrid gives the oxide the widest gap of these, and is the least suited to the metal. The learned potential PET-MAD tried it in 14 voids of this region, and relaxed 26 more starts around the best. r²SCAN relaxed 4 of the resulting forms. Before r²SCAN's lowest form was chosen, another learned potential relaxed 64 distortions of the best so far, and r²SCAN relaxed 1 of the new forms that it gave. The lattice is the clean stack's. Every formation energy includes r²SCAN's step to a 4×4×1 mesh, which is +0.00 eV. The oxide's band edges are its bulk's in the same functional, lined up by the potential at its inner atoms. A glass's lie in the tails of its bands. The cell is neutral, so any charge on the defect comes from the electrodes, whose Fermi level sets it. Every value is for this cell's 8.6 × 10¹³ defects per cm², with no correction to a lone defect. Inside the oxide that density favours smaller charges, lowers a positive defect's levels and raises a negative one's. No value has vibrations or temperature.", "known_errors": "Against 10 measured barriers for electrons, in stacks with stoichiometric interfaces, HSE06 was 1.34 eV off on average (42% of their size), mostly too low. That failed our check, as it did no better between like cases than predicting no change. Against 8 measured barriers for electrons, in stacks with oxidised interfaces, HSE06 was 0.80 eV off on average (25% of their size), mostly too low. That failed our check, as it did no better between like cases than predicting no change. A defect's shift of the barrier had the measured sign in 9 of 9 cases in HSE06, as a median over sites, though 7 of those medians were under 0.1 eV. No formation energy or size of a shift was checked. Where this model's barriers differ from a real gate's, a defect inside the oxide can take another charge there, and its energy differs by about its charge times that. In r²SCAN, doubling the cell's area (at one k-point) lowered the formation energies of charged defects inside the oxide by 0.07 to 0.21 eV in HfO₂ (four cases, averaging 3.5% of their mean size) and by 0.4 to 0.5 eV in SiO₂ (three, 23%). It moved two in amorphous Al₂O₃ by −0.1 and +0.7 eV, the second of which had rebuilt the small cell's glass, and two at an interface by up to 0.06 eV. A harder search, from other random starts, agreed within 0.02 eV in 22 of 23 sampled cases, and lowered one O vacancy in a glass by 1.4 eV (23%). Both used only PET-MAD. Further starts from another learned potential lowered 5 of 50 cases by over 0.1 eV, by a median of 0.4 eV (19%) and up to 4.8, and the method says whether this case had those. No search annealed, so a lower form can still be missed, above all in a glass.", "notes": ["In r²SCAN the bonding also changed over 5 Å from the defect (8 bonds), which is particular to this model, and the bands' shifts include that dipole. Atoms there moved by up to 1.5 Å, so in another cell the energy could differ by half an eV or more.", "In r²SCAN and PBEsol the oxide's inner atoms hold a little charge at the Fermi level, in the tails of the electrode's states or in states of their own.", "The clean oxide has filled states of its own in its gap, 0.7 and 1.3 eV under the Fermi level in r²SCAN.", "With a free spin HSE06 makes a false magnet of this electrode (0.12 μB on its average atom), so its values here have no spin."], "conventions": "A formation energy exchanges atoms with O₂ molecules. Edges and peaks count from the Fermi level, and the near atoms' places from the defect, with z rising through the oxide from interface 1 to 2. The barrier runs from the Fermi level to the oxide's conduction edge. The bands' shift fades towards a far electrode because the two are shorted. The barrier's shift follows that of the bands back to the nearer interface, and a positive one raises the electrode's effective work function. A peak is one in the density of Kohn–Sham states on the oxide's atoms near the defect, between −5 and +2.8 eV, and isn't a charge transition level. An orbital of both spins that lay wholly on those atoms would count as two states.", "formation_energy_eV": {"HSE06": -5.54, "LAK": -5.93, "r²SCAN": -5.74, "PBEsol": -5.27}, "electron_barrier_of_the_clean_interface_eV": {"HSE06": 0.58, "LAK": 0.39, "r²SCAN": 0.41, "PBEsol": 0.34}, "shift_of_that_barrier_eV": {"HSE06": 0.62, "LAK": 0.53, "r²SCAN": 0.47, "PBEsol": 0.33}, "agreement_of_the_functionals": {"formation_energy": "the same sign in all, with a spread of 0.66 eV, or 12% of its mean size", "shift_of_the_barrier": "the same sign in all, with a spread of 0.29 eV, or 59% of its mean size"}, "relaxed_structure": {"r²SCAN": {"bonds_angstrom": {"O277": {"Hf252": 2.08, "Ti95": 2.13, "Ti99": 2.15, "Ti96": 2.15}}, "new_bonds_between_host_atoms_angstrom": {"Hf108–O177": 2.15, "O109–Hf178": 2.47, "Hf126–O216": 2.08, "Hf132–O177": 2.05, "O134–Hf181": 2.22, "Hf141–O157": 2.71, "O166–Hf252": 2.09, "Hf171–O172": 2.38, "O177–Hf262": 2.14, "O190–Hf246": 2.05, "O199–Hf239": 2.3, "O205–Hf246": 2.31, "Hf230–O270": 2.25}, "broken_bonds_angstrom": {"Ti95–O177": 5.57, "Ti96–O177": 4.61, "Ti99–O177": 6.69, "Hf108–O265": 2.97, "Hf132–O220": 3.12, "O134–Hf262": 2.87, "O166–Hf181": 3.1, "O177–Hf246": 4.74, "O177–Hf252": 4.45, "Hf178–O200": 3.05, "O199–Hf262": 3.45, "Hf212–O270": 3.0, "O216–Hf246": 3.87}, "largest_move_of_a_host_atom_angstrom": {"within 5 Å": 4.53, "beyond": 1.52}, "near_atoms_angstrom": {"O277": [0.0, 0.0, 0.0], "Hf252": [1.12, 1.01, 1.43], "Ti95": [-1.24, -1.18, -1.27], "Ti99": [1.63, -0.53, -1.3], "Ti96": [-0.48, 1.7, -1.23], "O268": [2.74, 0.67, -0.05], "O265": [0.83, 2.73, 0.12], "N83": [1.18, 1.17, -2.39], "N79": [-1.7, 0.47, -2.38], "N82": [0.37, -1.69, -2.43], "O269": [-2.94, -0.74, 0.08], "O166": [2.06, -0.71, 2.14], "O220": [-2.02, 2.31, 0.09], "O172": [-0.85, -3.0, 0.06], "O217": [2.14, -2.31, -0.01], "O216": [0.14, 0.44, 3.15], "O152": [-0.42, -2.28, 2.39]}}}, "other_minima_without_the_electronic_search": {"r²SCAN": [{"eV_higher": 0.44, "bonded_to": "three Ti and two Hf"}, {"eV_higher": 0.71, "bonded_to": "three Ti and two Hf"}]}, "electrons": {"HSE06": {"oxide_edges_nearest_the_defect_in_the_clean_stack_eV": {"valence": -4.97, "conduction": 0.58}, "those_edges_as_the_layer_of_defects_shifts_them_eV": {"valence": -4.65, "conduction": 0.9}, "peaks_that_it_adds_in_that_gap": "none found", "bader_electrons_gained_by_the_electrode": -0.79, "bader_charges": {"O277": -1.41, "Hf252": 2.73, "Ti95": 1.8, "Ti99": 1.86, "Ti96": 1.86}, "their_changes_from_the_clean_stack": {"Hf252": 0.05, "Ti95": 0.08, "Ti99": 0.07, "Ti96": 0.1}, "shift_of_the_oxide's_bands_eV_by_distance_from_that_interface": {"4 Å": 0.36, "7 Å": 0.41, "10 Å": 0.42, "12 Å": 0.33, "15 Å": 0.18}}, "LAK": {"oxide_edges_nearest_the_defect_in_the_clean_stack_eV": {"valence": -4.19, "conduction": 0.39}, "those_edges_as_the_layer_of_defects_shifts_them_eV": {"valence": -3.91, "conduction": 0.67}, "peaks_that_it_adds_in_that_gap": "none found", "bader_electrons_gained_by_the_electrode": -0.77, "bader_charges": {"O277": -1.41, "Hf252": 2.74, "Ti95": 1.82, "Ti99": 1.87, "Ti96": 1.87}, "their_changes_from_the_clean_stack": {"Hf252": 0.05, "Ti95": 0.07, "Ti99": 0.07, "Ti96": 0.1}, "spin_on_the_near_atoms_muB": 0.0, "shift_of_the_oxide's_bands_eV_by_distance_from_that_interface": {"4 Å": 0.31, "7 Å": 0.35, "10 Å": 0.35, "12 Å": 0.28, "15 Å": 0.15}}, "r²SCAN": {"oxide_edges_nearest_the_defect_in_the_clean_stack_eV": {"valence": -4.04, "conduction": 0.41}, "those_edges_as_the_layer_of_defects_shifts_them_eV": {"valence": -3.79, "conduction": 0.65}, "peaks_that_it_adds_in_that_gap": "none found", "bader_electrons_gained_by_the_electrode": -0.71, "bader_charges": {"O277": -1.38, "Hf252": 2.69, "Ti95": 1.76, "Ti99": 1.82, "Ti96": 1.82}, "their_changes_from_the_clean_stack": {"Hf252": 0.06, "Ti95": 0.07, "Ti99": 0.06, "Ti96": 0.09}, "spin_on_the_near_atoms_muB": 0.0, "shift_of_the_oxide's_bands_eV_by_distance_from_that_interface": {"4 Å": 0.27, "7 Å": 0.3, "10 Å": 0.3, "12 Å": 0.24, "15 Å": 0.13}}, "PBEsol": {"oxide_edges_nearest_the_defect_in_the_clean_stack_eV": {"valence": -3.56, "conduction": 0.34}, "those_edges_as_the_layer_of_defects_shifts_them_eV": {"valence": -3.39, "conduction": 0.5}, "peaks_that_it_adds_in_that_gap": "none found", "bader_electrons_gained_by_the_electrode": -0.64, "bader_charges": {"O277": -1.32, "Hf252": 2.57, "Ti95": 1.67, "Ti99": 1.72, "Ti96": 1.73}, "their_changes_from_the_clean_stack": {"Hf252": 0.06, "Ti95": 0.06, "Ti99": 0.06, "Ti96": 0.08}, "spin_on_the_near_atoms_muB": 0.0, "shift_of_the_oxide's_bands_eV_by_distance_from_that_interface": {"4 Å": 0.17, "7 Å": 0.2, "10 Å": 0.19, "12 Å": 0.14, "15 Å": 0.07}}}, "run_times": ["survey of an interstitial's places with the learned potential PET-MAD (277 atoms): 173 s on 16 vCPUs (AMD EPYC).", "search of the defect's forms with the learned potential PET-MAD (277 atoms): 573 s on 16 vCPUs (AMD EPYC).", "relaxation with r²SCAN, 7 runs (276 to 277 atoms): 134 to 820 s each on 16 vCPUs (AMD EPYC).", "single point with r²SCAN, 4 runs (276 to 277 atoms): 274 to 1,093 s each on 32 vCPUs (AMD EPYC).", "relaxations with a learned potential, and not DFT (277 atoms): 14 s on one shared H100.", "single point with HSE06, 2 runs (276 atoms): 90 to 1,919 s each on one H200.", "single point with HSE06 (277 atoms): 86 s on one H100.", "single point with LAK, 2 runs (276 to 277 atoms): 884 to 1,586 s each on 32 vCPUs (AMD EPYC).", "single point with PBEsol, 2 runs (276 to 277 atoms): 412 to 1,252 s each on 32 vCPUs (AMD EPYC)."]}